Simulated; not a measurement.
{"formula": "MgVCu4Al2", "space_group": "P4/mmm", "property": "magnetic ground state among collinear orders", "method": {"name": "r²SCAN", "program": "dft", "known_error": "On metals of V to Ni other than oxides and halides in our tests, it told rightly whether a magnet has a net moment or is an antiferromagnet in 82 of 96, made strong magnets' net moments 14% too large on average, and gave moments to 13 of 22 that have no magnetic order. Its competing phases and elements may have used any of our builds. Put on one zero, their energies agreed within 0.13 meV per atom in nine of ten, but about one magnetic run in fifty ended in another state."}, "notes": ["The moments are spins alone, and a site's is that within a sphere whose radius is about 0.4 of its atom's shortest bond.", "Plain r²SCAN's moments in the antiferromagnetic metals that we tested were about right where the measured ones are large, but 1 to 2 μB too high where those are about 2 μB or less. Plain r²SCAN also gives moments, small or large, to many metals that have no magnetic order."], "caution": "Some of these results are doubtful; see the notes after them.", "structure": {"cell": {"a": 4.176, "c": 6.125}, "sites": [["Mg", "1a", 0, 0, 0], ["V", "1d", 0.5, 0.5, 0.5], ["Cu", "4i", 0, 0.5, 0.2561], ["Al", "1b", 0, 0, 0.5], ["Al", "1c", 0.5, 0.5, 0]], "relaxed_in": "r²SCAN", "starting_structure": "a calculated one from the Open Quantum Materials Database"}, "values": {"magnetic_order": "antiferromagnetic", "kind_of_order_is_decided_in_this_method": true, "net_moment_μB_per_formula_unit": 0.0, "site_moments_μB": {"V": [1.61, -1.61], "Cu": [0.03, -0.03, 0.0]}, "list_of_orders": [{"order": "the ground state's order (spins opposed in half of the V–V pairs at 4.18 Å and none at 6.09 Å)", "energy_meV_per_magnetic_atom": -58}, {"order": "spins opposed in half of the V–V pairs at 4.18 Å and all at 6.09 Å", "energy_meV_per_magnetic_atom": -42}, {"order": "spins opposed in all of the V–V pairs at 4.18 Å and all at 6.09 Å", "energy_meV_per_magnetic_atom": -28}, {"order": "spins opposed in none of the V–V pairs at 4.18 Å and all at 6.09 Å (1.1 μB on V)", "energy_meV_per_magnetic_atom": -11.0}, {"order": "parallel spins (1.1 μB on V)", "energy_meV_per_magnetic_atom": 0}]}, "ground_state": {"method": "r²SCAN", "program": "dft", "energy_above_hull_meV_per_atom": 85}, "notes_on_the_results": {"notes": ["By their coarse meshes of k-points, the list's energies can be several meV off.", "Spins are opposed in half of the V–V pairs at 4.18 Å and in all at 5.91 Å. The spins form alternating (100) layers, 4.2 Å apart.", "This is the lowest state found from eight collinear starts. The list's distances and energies, per V, are from rougher runs with fewer k-points, on the structure relaxed from parallel spins. With the two compared states relaxed and with the full k-points, this state lies 61 meV per V below parallel spins. The list leaves out further states, from +10.9 up."]}}